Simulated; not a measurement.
{"formula": "Li5CrCl8", "space_group": "Cmmm", "property": "Bader charges", "method": {"name": "r²SCAN+U (U = 1 eV on Cr), with Bader's analysis of the density", "program": "our DFT code", "known_error": "In our tests on over 100 crystals, our DFT code's and VASP's mean charges of an element differed by 0.01 e in the median, and by about 0.3 e at most, in perchlorates, where our DFT code's match a calculation with all the electrons."}, "notes": ["Sites are numbered by element in the order of the structure's list, and are given only where an element's atoms differ by 0.05 e or more.", "A Bader charge is not an oxidation state: in a salt it's usually smaller, and in an alloy it also counts how the atoms share the space.", "Our own script averages the atoms' charges, and gives any maximum of the density on a bond between two like atoms of a non-metal or metalloid to those atoms.", "The remaining notes are on the crystal's structure and ground state.", "In our tests on five chlorides and bromides, the gap in r²SCAN with a U was up to 1.5 eV too narrow.", "r²SCAN+U can choose the wrong magnetic order, or give one to a crystal that really has none."], "caution": "The crystal's structure or ground state is in some doubt; see the notes after the results.", "structure": {"cell": {"a": 7.239, "b": 10.158, "c": 7.229}, "sites": [["Li", "2a", 0, 0, 0], ["Li", "8m", 0.25, 0.25, 0.233], ["Cr", "2d", 0, 0, 0.5], ["Cl", "4i", 0, 0.2482, 0], ["Cl", "4j", 0, 0.233, 0.5], ["Cl", "8o", 0.2303, 0, 0.2683]], "relaxed_in": "r²SCAN+U (U = 1 eV on Cr)", "starting_structure": "a calculated one from the Materials Project"}, "values": {"mean_charges_e": {"Li": 0.91, "Cr": 1.66, "Cl": -0.78}, "charges_of_unlike_sites_e": {"Cl1": -0.9, "Cl2": -0.75, "Cl3": -0.73}, "mean_basin_volumes_Å3": {"Li": 3.6, "Cr": 9.1, "Cl": 29.7}}, "ground_state": {"method": "r²SCAN+U", "program": "our DFT code", "energy_above_hull_meV_per_atom": 0, "magnetic_order": "ferromagnetic", "kind_of_order_is_decided_in_this_method": false}, "notes_on_the_results": {"notes": ["The remaining notes are on the crystal's structure and ground state.", "The magnetic order is undecided, since the lowest states are too close to rank with confidence.", "The gap depends on the order: in r²SCAN+U and on the same k-points, another state, with opposed spins and no net moment, has a gap that is 0.07 eV wider."]}, "run_times": {"this_property": ["Our DFT code, r²SCAN+U single point with Bader charges (14 atoms, 144 k-points, spin-polarised): 14 s on 16 vCPUs (AMD EPYC)."]}}